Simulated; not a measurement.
{"series": "Ions by the loss of Cl from WFₙCl, in the gas", "what_changes": "the number of F ligands, n", "about": "These values are gathered from the members' own records, and the series may have further members that aren't given here. A pair of members is compared in the methods that have both. The methods disagree on it if two put it in opposite orders, each by more than any stated margin, and it's otherwise too close to tell if one is within that margin. Signs are counted likewise. A percentage is null where the mean size is within the margin. Agreement between methods doesn't show that they're right.", "quantities": [{"quantity": "the threshold at 0 K of dissociative attachment, with the electron on what is lost, in eV", "methods_and_checks": ["A threshold is the least energy that an electron has to bring for the parts at rest, with no barrier or resonance calculated, and a negative one means that the step gives out energy. Single points in PySCF, in a triple-zeta basis with diffuse functions (quadruple zeta for CCSD(T)), on ωB97X-D3(BJ) structures, with a shared spin–orbit shift and, unless the value is vertical, zero-point energy. A member may never have been made. Each ion has the lowest form that any start reached. Other isomers weren't searched for, and may lie lower. Thresholds of attachment aren't checked against measurements."], "members": [{"member": "e⁻ + WCl → W + Cl⁻", "note": "The quintet of W lies too close to its septet to be sure of its spin.", "ωB97M-V": 0.7, "PBE0-D3(BJ)": 0.66, "r²SCAN-D4": 0.67, "B2GP-PLYP-D3(BJ)": 0.82, "CCSD(T)": 0.62}, {"member": "e⁻ + WFCl → WF + Cl⁻", "note": "The methods disagree on the spin of WFCl: the quintet is lower in PBE0-D3(BJ) and r²SCAN-D4, by up to 0.44 eV. The relaxed WFCl is taken as the triplet in every method. The methods disagree on the spin of WFCl: the singlet is lower in r²SCAN-D4, by up to 0.13 eV. The relaxed WFCl is taken as the triplet in every method. Its own record has more doubts.", "ωB97M-V": 1.48, "PBE0-D3(BJ)": 1.05, "r²SCAN-D4": 0.91, "B2GP-PLYP-D3(BJ)": 1.5, "CCSD(T)": 1.3}, {"member": "e⁻ + WF2Cl → WF2 + Cl⁻", "note": "The methods disagree on the spin of WF2: the singlet is lower in r²SCAN-D4, by up to 0.13 eV. The relaxed WF2 is taken as the triplet in every method. The methods disagree on the spin of WF2: the quintet is lower in r²SCAN-D4, by up to 0.09 eV. The relaxed WF2 is taken as the triplet in every method.", "ωB97M-V": 0.23, "PBE0-D3(BJ)": 0.7, "r²SCAN-D4": 0.88, "B2GP-PLYP-D3(BJ)": 0.42, "CCSD(T)": 0.36}, {"member": "e⁻ + WF3Cl → WF3 + Cl⁻", "note": "The triplet of WF3Cl lies too close to its singlet to be sure of its spin. The doublet of WF3 lies too close to its quartet to be sure of its spin.", "ωB97M-V": 0.31, "PBE0-D3(BJ)": 0.19, "r²SCAN-D4": 0.45, "B2GP-PLYP-D3(BJ)": 0.38, "CCSD(T)": 0.3}, {"member": "e⁻ + WF4Cl → WF4 + Cl⁻", "ωB97M-V": -0.42, "PBE0-D3(BJ)": -0.13, "r²SCAN-D4": -0.08, "B2GP-PLYP-D3(BJ)": -0.25, "CCSD(T)": -0.4}, {"member": "e⁻ + WF5Cl → WF5 + Cl⁻", "ωB97M-V": -0.48, "PBE0-D3(BJ)": -0.24, "r²SCAN-D4": 0.1, "B2GP-PLYP-D3(BJ)": -0.19, "CCSD(T)": -0.32}], "agreement": {"margin": 0.05, "all methods": {"on_each_member's_sign": {"agree": 5, "disagree": 1}, "on_each_pair's_order": {"agree": 11, "disagree": 3, "too_close_to_tell": 1}}, "PBE0-D3(BJ) against ωB97M-V": {"on_each_member's_sign": {"agree": 6, "disagree": 0}, "on_each_pair's_order": {"agree": 13, "disagree": 1, "too_close_to_tell": 1}, "mean_difference": 0.0683, "mean_absolute_difference_as_percent_of_the_mean_size": 43.9, "mean_absolute_difference_in_changes_between_members_as_percent_of_their_mean_size": 45.4}, "r²SCAN-D4 against ωB97M-V": {"on_each_member's_sign": {"agree": 5, "disagree": 1}, "on_each_pair's_order": {"agree": 11, "disagree": 3, "too_close_to_tell": 1}, "mean_difference": 0.185, "mean_absolute_difference_as_percent_of_the_mean_size": 63.8, "mean_absolute_difference_in_changes_between_members_as_percent_of_their_mean_size": 61.4}, "B2GP-PLYP-D3(BJ) against ωB97M-V": {"on_each_member's_sign": {"agree": 6, "disagree": 0}, "on_each_pair's_order": {"agree": 13, "disagree": 1, "too_close_to_tell": 1}, "mean_difference": 0.143, "mean_absolute_difference_as_percent_of_the_mean_size": 23.8, "mean_absolute_difference_in_changes_between_members_as_percent_of_their_mean_size": 13.3}, "CCSD(T) against ωB97M-V": {"on_each_member's_sign": {"agree": 6, "disagree": 0}, "on_each_pair's_order": {"agree": 13, "disagree": 2}, "mean_difference": 0.00667, "mean_absolute_difference_as_percent_of_the_mean_size": 16.0, "mean_absolute_difference_in_changes_between_members_as_percent_of_their_mean_size": 17.8}}}, {"quantity": "the threshold at 0 K of dissociative ionisation, in eV", "methods_and_checks": ["A threshold is the least energy that an electron has to bring for the parts at rest, with no barrier or resonance calculated, and a negative one means that the step gives out energy. Single points in PySCF, in a triple-zeta basis with diffuse functions (quadruple zeta for CCSD(T)), on ωB97X-D3(BJ) structures, with a shared spin–orbit shift and, unless the value is vertical, zero-point energy. A member may never have been made. Each ion has the lowest form that any start reached. Other isomers weren't searched for, and may lie lower. The check that follows covers only the members that are marked as within it. On 16 measured thresholds of dissociative ionisation (of halomethanes, three hydrides and three carbonyls), ωB97M-V is off by a mean of 0.25 eV (2.1%), which passes the limit of 3% that was set beforehand, as do its trends."], "members": [{"member": "e⁻ + WCl → W⁺ + Cl + 2 e⁻", "note": "The spin–orbit shift, which is only rough for a transition metal's ions, is 0.26 eV for this value.", "ωB97M-V": 11.86, "PBE0-D3(BJ)": 12.0, "r²SCAN-D4": 12.16, "B2GP-PLYP-D3(BJ)": 11.85, "CCSD(T)": 11.78}, {"member": "e⁻ + WFCl → WF⁺ + Cl + 2 e⁻", "note": "The methods disagree on the spin of WFCl: the quintet is lower in PBE0-D3(BJ) and r²SCAN-D4, by up to 0.44 eV. The relaxed WFCl is taken as the triplet in every method. The methods disagree on the spin of WFCl: the singlet is lower in r²SCAN-D4, by up to 0.13 eV. The relaxed WFCl is taken as the triplet in every method.", "ωB97M-V": 13.03, "PBE0-D3(BJ)": 12.66, "r²SCAN-D4": 12.57, "B2GP-PLYP-D3(BJ)": 12.93, "CCSD(T)": 12.82}, {"member": "e⁻ + WF2Cl → WF2⁺ + Cl + 2 e⁻", "ωB97M-V": 12.57, "PBE0-D3(BJ)": 12.58, "r²SCAN-D4": 12.57, "B2GP-PLYP-D3(BJ)": 12.5, "CCSD(T)": 12.43}, {"member": "e⁻ + WF3Cl → WF3⁺ + Cl + 2 e⁻", "note": "The methods disagree on the spin of WF3⁺: the triplet is lower in PBE0-D3(BJ) and B2GP-PLYP-D3(BJ), by up to 0.09 eV. The relaxed WF3⁺ is taken as the singlet in every method. The triplet of WF3Cl lies too close to its singlet to be sure of its spin. Its own record has more doubts.", "ωB97M-V": 12.27, "PBE0-D3(BJ)": 12.23, "r²SCAN-D4": 12.29, "B2GP-PLYP-D3(BJ)": 12.32, "CCSD(T)": 12.33}, {"member": "e⁻ + WF4Cl → WF4⁺ + Cl + 2 e⁻", "ωB97M-V": 12.23, "PBE0-D3(BJ)": 12.2, "r²SCAN-D4": 12.19, "B2GP-PLYP-D3(BJ)": 12.22, "CCSD(T)": 12.22}, {"member": "e⁻ + WF5Cl → WF5⁺ + Cl + 2 e⁻", "ωB97M-V": 12.29, "PBE0-D3(BJ)": 12.29, "r²SCAN-D4": 12.37, "B2GP-PLYP-D3(BJ)": 12.32, "CCSD(T)": 12.32}], "agreement": {"margin": 0.05, "all methods": {"on_each_member's_sign": {"agree": 6, "disagree": 0}, "on_each_pair's_order": {"agree": 11, "disagree": 0, "too_close_to_tell": 4}}, "PBE0-D3(BJ) against ωB97M-V": {"on_each_member's_sign": {"agree": 6, "disagree": 0}, "on_each_pair's_order": {"agree": 13, "disagree": 0, "too_close_to_tell": 2}, "mean_difference": -0.0483, "mean_absolute_difference_as_percent_of_the_mean_size": 0.8, "mean_absolute_difference_in_changes_between_members_as_percent_of_their_mean_size": 39.6}, "r²SCAN-D4 against ωB97M-V": {"on_each_member's_sign": {"agree": 6, "disagree": 0}, "on_each_pair's_order": {"agree": 11, "disagree": 0, "too_close_to_tell": 4}, "mean_difference": -0.0167, "mean_absolute_difference_as_percent_of_the_mean_size": 1.2, "mean_absolute_difference_in_changes_between_members_as_percent_of_their_mean_size": 60.7}, "B2GP-PLYP-D3(BJ) against ωB97M-V": {"on_each_member's_sign": {"agree": 6, "disagree": 0}, "on_each_pair's_order": {"agree": 13, "disagree": 0, "too_close_to_tell": 2}, "mean_difference": -0.0183, "mean_absolute_difference_as_percent_of_the_mean_size": 0.4, "mean_absolute_difference_in_changes_between_members_as_percent_of_their_mean_size": 15.2}, "CCSD(T) against ωB97M-V": {"on_each_member's_sign": {"agree": 6, "disagree": 0}, "on_each_pair's_order": {"agree": 13, "disagree": 0, "too_close_to_tell": 2}, "mean_difference": -0.0583, "mean_absolute_difference_as_percent_of_the_mean_size": 0.7, "mean_absolute_difference_in_changes_between_members_as_percent_of_their_mean_size": 28.0}}}, {"quantity": "the threshold at 0 K of dissociative attachment, with the electron on what remains, in eV", "methods_and_checks": ["A threshold is the least energy that an electron has to bring for the parts at rest, with no barrier or resonance calculated, and a negative one means that the step gives out energy. Single points in PySCF, in a triple-zeta basis with diffuse functions (quadruple zeta for CCSD(T)), on ωB97X-D3(BJ) structures, with a shared spin–orbit shift and, unless the value is vertical, zero-point energy. A member may never have been made. Each ion has the lowest form that any start reached. Other isomers weren't searched for, and may lie lower. Thresholds of attachment aren't checked against measurements."], "members": [{"member": "e⁻ + WCl → W⁻ + Cl", "ωB97M-V": 3.22, "PBE0-D3(BJ)": 3.42, "r²SCAN-D4": 3.55, "B2GP-PLYP-D3(BJ)": 3.31, "CCSD(T)": 3.04}, {"member": "e⁻ + WFCl → WF⁻ + Cl", "note": "The methods disagree on the spin of WFCl: the quintet is lower in PBE0-D3(BJ) and r²SCAN-D4, by up to 0.44 eV. The relaxed WFCl is taken as the triplet in every method. The methods disagree on the spin of WFCl: the singlet is lower in r²SCAN-D4, by up to 0.13 eV. The relaxed WFCl is taken as the triplet in every method.", "ωB97M-V": 3.7, "PBE0-D3(BJ)": 3.53, "r²SCAN-D4": 3.5, "B2GP-PLYP-D3(BJ)": 3.76, "CCSD(T)": 3.48}, {"member": "e⁻ + WF2Cl → WF2⁻ + Cl", "note": "The methods disagree on the spin of WF2⁻: the doublet is lower in r²SCAN-D4, by up to 0.04 eV. The relaxed WF2⁻ is taken as the quartet in every method.", "ωB97M-V": 2.87, "PBE0-D3(BJ)": 3.16, "r²SCAN-D4": 3.38, "B2GP-PLYP-D3(BJ)": 2.97, "CCSD(T)": 2.82}, {"member": "e⁻ + WF3Cl → WF3⁻ + Cl", "note": "The triplet of WF3Cl lies too close to its singlet to be sure of its spin.", "ωB97M-V": 2.64, "PBE0-D3(BJ)": 2.62, "r²SCAN-D4": 2.91, "B2GP-PLYP-D3(BJ)": 2.64, "CCSD(T)": 2.51}, {"member": "e⁻ + WF4Cl → WF4⁻ + Cl", "ωB97M-V": 1.13, "PBE0-D3(BJ)": 1.4, "r²SCAN-D4": 1.58, "B2GP-PLYP-D3(BJ)": 1.27, "CCSD(T)": 1.07}, {"member": "e⁻ + WF5Cl → WF5⁻ + Cl", "note": "CCSD(T) is unsure, since its triples move it by 0.66 eV for this value.", "ωB97M-V": 0.76, "PBE0-D3(BJ)": 1.04, "r²SCAN-D4": 1.54, "B2GP-PLYP-D3(BJ)": 1.05, "CCSD(T)": 0.82}], "agreement": {"margin": 0.05, "all methods": {"on_each_member's_sign": {"agree": 6, "disagree": 0}, "on_each_pair's_order": {"agree": 13, "disagree": 0, "too_close_to_tell": 2}}, "PBE0-D3(BJ) against ωB97M-V": {"on_each_member's_sign": {"agree": 6, "disagree": 0}, "on_each_pair's_order": {"agree": 15, "disagree": 0}, "mean_difference": 0.142, "mean_absolute_difference_as_percent_of_the_mean_size": 8.6, "mean_absolute_difference_in_changes_between_members_as_percent_of_their_mean_size": 15.4}, "r²SCAN-D4 against ωB97M-V": {"on_each_member's_sign": {"agree": 6, "disagree": 0}, "on_each_pair's_order": {"agree": 13, "disagree": 0, "too_close_to_tell": 2}, "mean_difference": 0.357, "mean_absolute_difference_as_percent_of_the_mean_size": 17.7, "mean_absolute_difference_in_changes_between_members_as_percent_of_their_mean_size": 27.1}, "B2GP-PLYP-D3(BJ) against ωB97M-V": {"on_each_member's_sign": {"agree": 6, "disagree": 0}, "on_each_pair's_order": {"agree": 15, "disagree": 0}, "mean_difference": 0.113, "mean_absolute_difference_as_percent_of_the_mean_size": 4.7, "mean_absolute_difference_in_changes_between_members_as_percent_of_their_mean_size": 8.0}, "CCSD(T) against ωB97M-V": {"on_each_member's_sign": {"agree": 6, "disagree": 0}, "on_each_pair's_order": {"agree": 15, "disagree": 0}, "mean_difference": -0.0967, "mean_absolute_difference_as_percent_of_the_mean_size": 4.9, "mean_absolute_difference_in_changes_between_members_as_percent_of_their_mean_size": 8.8}}}]}